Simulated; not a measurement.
{"formula": "Bi2O2S", "space_group": "Pnnm", "property": "Seebeck coefficient against doping and temperature", "of": {"carriers": "holes"}, "method": {"name": "Boltzmann equation at a constant relaxation time, on r²SCAN's bands with spin–orbit coupling", "program": "The DFT code and BoltzTraP2 26.3.1", "known_error": "In our tests on 18 doped crystals with gaps under 1 eV in r²SCAN, it missed 76 measured coefficients by 24 μV/K in the median, and nine in ten by under 100. Our checks add no k-points between the lines that a note describes, so a value can occasionally be off by several times what they show, above all where many bands cross near an edge, as in a supercell."}, "notes": ["Each mass is that of one parabolic band with as many holes and the same conductivity or Seebeck coefficient. Those are of the holes alone, and count the undoped crystal's own among them.", "While one sign of carrier conducts, the coefficient depends on how the relaxation time changes with energy, and not on its length. The second set of values has scattering in proportion to the density of states, which in doped crystals missed measurements by more, nearly always falling short, and sometimes had the wrong sign.", "Doping only moves the Fermi level in the static crystal's bands, which is crude at 10²¹ per cm³. Phonon drag and polarons are left out, and whether the crystal can be so doped or so heated isn't calculated.", "The remaining notes are on the crystal's structure and ground state.", "Without spin–orbit coupling, the gap in r²SCAN of a compound of Pb, Bi or Po can be far wider than the real one, as it is in PbTe and Bi₂Te₃.", "With spin–orbit coupling a gap in r²SCAN is usually too narrow, so it needn't be nearer the real one than the gap without."], "caution": "Some of these results are doubtful; see the notes after them.", "structure": {"cell": {"a": 3.92, "b": 11.965, "c": 3.849}, "sites": [["Bi", "4g", 0.1111, 0.3556, 0], ["O", "4g", 0.4232, 0.7486, 0], ["S", "2a", 0, 0, 0]], "relaxed_in": "r²SCAN", "starting_structure": "a calculated one from the Materials Project"}, "values": {"net_doping_per_cm3": [1e+18, 1e+19, 1e+20, 1e+21], "seebeck_coefficient_microvolt_per_K": {"300 K": [600, 402, 210, 111], "600 K": [740, 542, 350, 192], "900 K": [347, 608, 419, 234]}, "seebeck_coefficient_with_scattering_by_density_of_states_microvolt_per_K": {"300 K": [564, 366, 167, 5], "600 K": [625, 446, 250, 87], "900 K": [-532, 280, 323, 155]}, "seebeck_coefficient_by_axis_microvolt_per_K": {"a": {"300 K": [614, 416, 228, 152], "600 K": [786, 589, 395, 227], "900 K": [352, 639, 450, 257]}, "b": {"300 K": [628, 430, 245, 135], "600 K": [792, 600, 406, 235], "900 K": [-314, 609, 472, 280]}, "c": {"300 K": [594, 396, 203, 87], "600 K": [714, 516, 323, 165], "900 K": [433, 585, 394, 212]}}, "conductivity_over_relaxation_time_1e18_per_ohm_m_s": {"300 K": [0.028, 0.28, 2.7, 21], "600 K": [0.023, 0.23, 2.2, 20], "900 K": [0.032, 0.2, 2.0, 19]}, "conductivity_over_relaxation_time_by_axis_1e18_per_ohm_m_s": {"a": {"300 K": [0.021, 0.21, 2.1, 22], "600 K": [0.023, 0.23, 2.3, 25], "900 K": [0.04, 0.25, 2.5, 25]}, "b": {"300 K": [0.001, 0.01, 0.1, 1.3], "600 K": [0.0012, 0.012, 0.12, 1.3], "900 K": [0.0068, 0.015, 0.14, 1.5]}, "c": {"300 K": [0.061, 0.61, 5.9, 40], "600 K": [0.044, 0.44, 4.3, 35], "900 K": [0.05, 0.34, 3.4, 30]}}, "undoped_seebeck_coefficient_microvolt_per_K": {"600 K": -474, "900 K": -315}, "undoped_seebeck_coefficient_with_scattering_by_density_of_states_microvolt_per_K": {"600 K": -755, "900 K": -491}, "undoped_seebeck_coefficient_by_axis_microvolt_per_K": {"a": {"600 K": -530, "900 K": -322}, "b": {"600 K": -776, "900 K": -514}, "c": {"600 K": -315, "900 K": -239}}, "undoped_conductivity_over_relaxation_time_1e18_per_ohm_m_s": {"600 K": 0.001, "900 K": 0.04}, "undoped_conductivity_over_relaxation_time_by_axis_1e18_per_ohm_m_s": {"a": {"600 K": 0.0013, "900 K": 0.051}, "b": {"600 K": 0.00048, "900 K": 0.018}, "c": {"600 K": 0.0014, "900 K": 0.05}}, "undoped_carriers_of_each_sign_per_cm3": {"600 K": 8100000000000000.0, "900 K": 3.3e+17}, "fermi_level_below_the_valence_band_top_eV": {"300 K": [-0.12, -0.06, 0.0, 0.12], "600 K": [-0.31, -0.19, -0.07, 0.08], "900 K": [-0.52, -0.35, -0.17, 0.03]}, "conductivity_mass_in_electron_masses": {"300 K": [1.0, 1.0, 1.0, 1.3], "600 K": [1.2, 1.2, 1.3, 1.4], "900 K": [1.4, 1.4, 1.4, 1.5]}, "seebeck_mass_in_electron_masses": {"300 K": [2.3, 2.3, 2.2, 4.1], "600 K": [3.4, 3.4, 3.5, 4.5], "900 K": [4.0, 4.0, 4.0, 4.3]}, "highest_power_factor_over_relaxation_time_1e10_W_per_m_K2_s": {"300 K": 26, "600 K": 75, "900 K": 100}, "doping_at_that_power_factor_per_cm3": {"300 K": 1e+21, "600 K": 1e+21, "900 K": 1e+21}, "seebeck_coefficient_at_that_power_factor_microvolt_per_K": {"300 K": 111, "600 K": 192, "900 K": 234}, "gap_of_these_bands_eV": 0.92}, "ground_state": {"method": "r²SCAN", "program": "dft", "energy_above_hull_meV_per_atom": 0, "magnetic_order": "none"}, "notes_on_the_results": {"notes": ["The undoped crystal's own electrons and holes change the coefficient by 10 μV/K or more up to 10¹⁸ per cm³ at 900 K, and the second set's often at heavier doping and lower temperature too. Those values hang on the gap, and on giving electrons and holes the same relaxation time. r²SCAN usually makes a gap too narrow. HSE06 gives these bands a gap of 1.25 eV.", "The bands have a gap of 0.92 eV, against a gap of 1.23 eV without spin–orbit coupling.", "Within 0.3 eV of their top, the valence bands have maxima at the zone-boundary point k = (0.5, 0.5, 0) (one valley, shared by 2 bands), at the zone-boundary point k = (0, 0.5, 0.5) (one valley, 0.08 eV lower), at the zone-boundary point k = (0, 0.5, 0.5) (one valley, 0.11 eV lower) and at the zone-boundary point k = (0, 0, 0.5) (one valley, shared by 2 bands, 0.20 eV lower). Here k is in the reciprocal axes of the conventional cell. Valleys with a barrier of under 15 meV between them count as one. Where two bands cross, the interpolation can make the crossing look like a valley.", "The sums count the calculated bands' states within 1.2 eV of the band edges, with BoltzTraP2's limit on the Fermi function's argument (fd._FD_XMAX) set to 60. For the second set, our script finds the mean squared velocity at each energy in bins of 0.005 meV, on up to eight randomly shifted k-meshes.", "BoltzTraP2 interpolated the bands from 1,273 k-points that symmetry leaves distinct, and misses further points near the edges by about 1 meV. The crystal's lattice planes lie up to 12.0 Å apart, so each k-point near a band edge was put on a line of 16 across the zone, at right angles to those planes. As a check, the sums were repeated with lines of half as many, and with a Fourier series that is smoother from one line to the next, each time with other random shifts. That changes the given tables of Seebeck coefficients and conductivities by 4% or less, with a coefficient's size taken as at least 86 μV/K and at most 500.", "The undoped values hang on the gap, and the coefficient above all on the assumption that electrons and holes have the same relaxation time. At 600 K they hold only for a perfect crystal, since a real one's defects can outnumber so few carriers. At 300 K so few carriers cross the gap that they aren't given.", "The values without an axis are for grains of all orientations side by side. It can conduct under 5% as well along b as it does at best, so the coefficient there is of little use, and a few carriers of the other sign can set it.", "The highest power factor is sought among the dopings of 10¹⁷ to 10²¹ per cm³ that give the coefficient the carriers' own sign, and leave the Fermi level within 0.5 eV of the gap. At 300, 600 and 900 K it is still rising at one of those limits."]}, "run_times": {"this_property": ["r²SCAN+SOC single point with band energies, 8 runs (10 atoms, 50 k-points): from 21 s (bands at 9 k-points) to 5.9 min (bands at 226 k-points) on 16 vCPUs, summing to 24 min.", "BoltzTraP2, band interpolation and Boltzmann transport, 3 runs (10 atoms, 8 bands): from 37 s (686 irreducible k-points) to 58 s (1,273 irreducible k-points) on 4 vCPUs (AMD EPYC), summing to 2.3 min.", "BoltzTraP2, band interpolation and search for valleys (10 atoms, 8 bands, 375 irreducible k-points): 11 s on 4 vCPUs (Intel Xeon).", "Together these used 6.5 vCPU-hours."]}}